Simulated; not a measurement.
{"formula": "ScSnNbO6", "space_group": "P4_2nm", "property": "Raman spectrum", "method": {"name": "harmonic modes at Γ, from force constants, Born charges and Raman tensors by perturbation theory in r²SCAN, with Placzek's formula for a powder's areas at 532 nm and 300 K, off resonance", "program": "The DFT code, with our own scripts for the modes, their symmetries and their areas", "known_error": "In our tests on 40 insulators, half of 110 measured Raman lines were met within 1.4%, and nine in ten within 7%; the line of largest area was the one that is measured strongest in 8 of 10 crystals (whose spectra we took from memory), and no efficiency was set against a measured one."}, "notes": ["Strongest means of largest area. Widths aren't calculated, and a narrow line may stand taller.", "Only a few kinds of bond are examined in naming a mode's motion, so it may also stretch others.", "Polar modes are given at their transverse frequencies, with only the Raman area that is scattered within about 15 cm⁻¹ of those. Their longitudinal and oblique waves scatter at other frequencies, and are left out of the lines, the total and the shares.", "Stability away from Γ wasn't calculated.", "The values leave out spin–orbit coupling.", "The remaining notes are on the crystal's structure and ground state.", "The gap in r²SCAN is typically 20 to 30% too narrow, by our tests."], "caution": "Some of these results are doubtful; see the notes after them.", "structure": {"cell": {"a": 4.772, "c": 9.456}, "sites": [["Sc", "2a", 0, 0, 0], ["Sn", "2a", 0, 0, 0.3318], ["Nb", "2a", 0, 0, 0.668], ["O", "4c", 0.1896, 0.1896, 0.5033], ["O", "4c", 0.1944, 0.1944, 0.8227], ["O", "4c", 0.2032, 0.2032, 0.1692]], "relaxed_in": "r²SCAN", "starting_structure": "a calculated one from the Alexandria database"}, "values": {"lines_allowed_by_symmetry": 34, "strongest_line_cm-1": 598, "strongest_line_percent_of_area": 25, "strongest_line_efficiency_1e-9_per_cm_per_sr": 190, "total_efficiency_1e-9_per_cm_per_sr": 750, "lines": [{"frequency_cm-1": 83, "symmetry": "E", "area_percent_of_strongest": 6, "kinetic_energy_and_motion": "Nb 53%, Sn 37%"}, {"frequency_cm-1": 128, "symmetry": "B1", "area_percent_of_strongest": "<1", "kinetic_energy_and_motion": "O 100%"}, {"frequency_cm-1": 130, "symmetry": "E", "area_percent_of_strongest": 2, "kinetic_energy_and_motion": "Sc 50%, Sn 35%"}, {"frequency_cm-1": 151, "symmetry": "B2", "area_percent_of_strongest": 2, "kinetic_energy_and_motion": "Sn 48%, Nb 26%, Sc 18%"}, {"frequency_cm-1": 219, "symmetry": "E", "area_percent_of_strongest": 4, "kinetic_energy_and_motion": "O 77%, Sn 20%"}, {"frequency_cm-1": 222, "symmetry": "E", "area_percent_of_strongest": 22, "kinetic_energy_and_motion": "Sn 34%, Nb 30%, Sc 20%"}, {"frequency_cm-1": 252, "symmetry": "B2", "area_percent_of_strongest": "<1", "kinetic_energy_and_motion": "Nb 46%, Sn 33%, O 19%"}, {"frequency_cm-1": 254, "symmetry": "E", "area_percent_of_strongest": 2, "kinetic_energy_and_motion": "O 55%, Nb 25%, Sc 15%"}, {"frequency_cm-1": 276, "symmetry": "E", "area_percent_of_strongest": 1, "kinetic_energy_and_motion": "O 74%"}, {"frequency_cm-1": 291, "symmetry": "E", "area_percent_of_strongest": 3, "kinetic_energy_and_motion": "O 56%, Sc 36%"}, {"frequency_cm-1": 293, "symmetry": "A1", "area_percent_of_strongest": 5, "kinetic_energy_and_motion": "Sn 46%, Nb 37%"}, {"frequency_cm-1": 317, "symmetry": "B1", "area_percent_of_strongest": 1, "kinetic_energy_and_motion": "O 100%"}, {"frequency_cm-1": 320, "symmetry": "E", "area_percent_of_strongest": 6, "kinetic_energy_and_motion": "Sc 41%, Nb 29%, Sn 16%"}, {"frequency_cm-1": 326, "symmetry": "B2", "area_percent_of_strongest": 2, "kinetic_energy_and_motion": "Sc 63%, O 21%"}, {"frequency_cm-1": 328, "symmetry": "A1", "area_percent_of_strongest": 14, "kinetic_energy_and_motion": "O 70%, Sn 16%"}, {"frequency_cm-1": 349, "symmetry": "A1", "area_percent_of_strongest": 4, "kinetic_energy_and_motion": "Sc 59%, Nb 35%"}, {"frequency_cm-1": 376, "symmetry": "B1", "area_percent_of_strongest": 9, "kinetic_energy_and_motion": "O 100%"}, {"frequency_cm-1": 402, "symmetry": "E", "area_percent_of_strongest": 4, "kinetic_energy_and_motion": "O 90%"}, {"frequency_cm-1": 427, "symmetry": "E", "area_percent_of_strongest": 97, "kinetic_energy_and_motion": "O 97%"}, {"frequency_cm-1": 453, "symmetry": "B2", "area_percent_of_strongest": "<1", "kinetic_energy_and_motion": "O 92%"}, {"frequency_cm-1": 456, "symmetry": "E", "area_percent_of_strongest": "<1", "kinetic_energy_and_motion": "O 97%"}, {"frequency_cm-1": 465, "symmetry": "E", "area_percent_of_strongest": 5, "kinetic_energy_and_motion": "O 93%"}, {"frequency_cm-1": 498, "symmetry": "A1", "area_percent_of_strongest": 15, "kinetic_energy_and_motion": "O 99%"}, {"frequency_cm-1": 511, "symmetry": "E", "area_percent_of_strongest": 4, "kinetic_energy_and_motion": "O 96%; stretches Sn–O"}, {"frequency_cm-1": 538, "symmetry": "A1", "area_percent_of_strongest": 27, "kinetic_energy_and_motion": "O 98%; stretches Sn–O"}, {"frequency_cm-1": 542, "symmetry": "B2", "area_percent_of_strongest": 7, "kinetic_energy_and_motion": "O 95%"}, {"frequency_cm-1": 597, "symmetry": "E", "area_percent_of_strongest": 6, "kinetic_energy_and_motion": "O 96%; stretches Sn–O and Nb–O"}, {"frequency_cm-1": 598, "symmetry": "B2", "area_percent_of_strongest": 2, "kinetic_energy_and_motion": "O 99%; stretches Nb–O and Sn–O"}, {"frequency_cm-1": 598, "symmetry": "A1", "area_percent_of_strongest": 100, "kinetic_energy_and_motion": "O 100%; stretches Nb–O and Sn–O"}, {"frequency_cm-1": 661, "symmetry": "B2", "area_percent_of_strongest": "<1", "kinetic_energy_and_motion": "O 86%; stretches Sn–O"}, {"frequency_cm-1": 667, "symmetry": "A1", "area_percent_of_strongest": 29, "kinetic_energy_and_motion": "O 99%; stretches Sn–O"}, {"frequency_cm-1": 710, "symmetry": "B2", "area_percent_of_strongest": 4, "kinetic_energy_and_motion": "O 81%; stretches Nb–O"}, {"frequency_cm-1": 779, "symmetry": "A1", "area_percent_of_strongest": 17, "kinetic_energy_and_motion": "O 100%; stretches Nb–O and Sn–O"}, {"frequency_cm-1": 806, "symmetry": "B2", "area_percent_of_strongest": "<1", "kinetic_energy_and_motion": "O 98%; stretches Nb–O and Sn–O"}], "optical_modes_by_where_symmetry_allows_them": {"Raman": "3B1 + 9B2", "Raman and infrared": "8A1 + 14E", "neither Raman nor infrared": "3A2"}, "mean_electronic_permittivity": 4.82}, "ground_state": {"method": "r²SCAN", "program": "dft", "energy_above_hull_meV_per_atom": 47, "magnetic_order": "none"}, "notes_on_the_results": {"notes": ["The line at 427 cm⁻¹ is 97% as strong as the strongest, so a small error could make them change places.", "In the vibration at 598 cm⁻¹, with the largest move of an atom taken as 0.1 Å, the first-order changes of length include −0.06 to +0.10 Å for Nb–O (1.96 to 2.02 Å long, and changing most at 2.00), −0.08 to +0.06 Å for Sn–O (2.06 to 2.07 Å long) and −0.04 to +0.05 Å for Sc–O (2.10 to 2.13 Å long, and changing most at 2.10).", "For the three strongest lines, the sites with at least 15% of the kinetic energy are: O3 (58%), O2 (22%) and O1 (19%) in the A1 line at 598 cm⁻¹; O1 (54%) and O3 (30%) in the E line at 427 cm⁻¹; O1 (69%) and O2 (26%) in the A1 line at 667 cm⁻¹. An element's sites are numbered in the structure's order.", "With a least direct gap of only 2.67 eV in r²SCAN, the Raman strengths are rough, and in our test a gap of 1.2 eV gave ZnO the wrong strongest line. They grow fast as a gap narrows, so any error in the gap shows in them, and a laser of 2.33 eV that is near the real gap, or above it, gives other strengths, by resonance."]}, "run_times": {"this_property": ["r²SCAN DFPT Γ-point phonons, permittivity and Born charges with their ground state (18 atoms, 64 k-points, further k-points of its own for the field's response): 50 s on 16 vCPUs (AMD EPYC).", "r²SCAN DFPT Raman tensors and χ⁽²⁾ with their ground state (18 atoms, 75 k-points, further k-points of its own for the field's response): 57 s on 16 vCPUs (AMD EPYC).", "Together these used 29 vCPU-minutes."]}}